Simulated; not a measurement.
{"formula": "La5InSe4", "space_group": "I4/m", "property": "band gap", "method": {"name": "HSE06, without phonons or spin–orbit coupling, but for the values that name the coupling", "program": "dft", "known_error": "In our tests HSE06 closed several narrow gaps, of up to 0.3 eV, and an optical one of 0.75 eV. A zero can also be false where the real crystal has a lower symmetry."}, "notes": ["The calculation keeps the crystal's symmetry, so it could miss a gap that needs orbitals or charges to order, or atoms to pair."], "structure": {"cell": {"a": 9.79, "c": 6.171}, "sites": [["La", "2a", 0, 0, 0], ["La", "8h", 0.1936, 0.3978, 0], ["In", "2b", 0, 0, 0.5], ["Se", "8h", 0.1025, 0.6994, 0]], "relaxed_in": "r²SCAN+rVV10", "starting_structure": "a calculated one from the Alexandria database"}, "values": {"band_gap_eV": 0.0, "band_gap_with_spin_orbit_eV": 0.0}, "ground_state": {"method": "r²SCAN+rVV10", "program": "dft", "energy_above_hull_meV_per_atom": 26, "band_gap_eV": 0.0, "magnetic_order": "none"}, "notes_on_the_results": {"notes": ["When HSE06 is made self-consistent with spin–orbit coupling, there is still no gap."]}, "run_times": {"this_property": ["HSE06 single point with band energies (10 atoms, 81 k-points, bands at 7 k-points): 27 s on 16 vCPUs (AMD EPYC).", "r²SCAN+SOC single point with band energies (10 atoms, 96 k-points, with a search for the band edges over many further k-points): 51 s on 16 vCPUs (Intel Xeon).", "HSE06+SOC single point with band energies (10 atoms, 81 k-points, bands at 2 k-points): 2.9 min on 32 vCPUs (AMD EPYC).", "r²SCAN single point, 2 runs (10 atoms): 6 s (32 k-points) and 14 s (320 k-points) on 4 vCPUs.", "r²SCAN single point with band energies (10 atoms, 160 k-points, bands at 112 k-points): 18 s on 16 vCPUs (Intel Xeon).", "Together these used 2.0 vCPU-hours."]}}